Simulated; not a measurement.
{"material": "amorphous Sc₁O₀.₉₁N₀.₃₉ on GaN", "family": "amorphous insulators on GaN and silicon carbide", "design": {"channel": "GaN", "host": "Sc", "guest": null, "share": 0.1, "nitrogen": 0.3}, "what": "one cell of amorphous Sc₁O₀.₉₁N₀.₃₉", "formula": "Sc46N18O42", "method": "Quenched from the melt with the learned potential PET-MAD, which also gave the vibrations, and relaxed with its cell in r²SCAN (our DFT code). The gap with vibrations is from one snapshot, so its difference from the gap at rest is noisy. A gap is at Γ. It passes over one filled level for every 20 anions, and up to as many empty ones that are spread over fewer than ten atoms. Our DFT code is version 0.2.0, and VASP is version 6.6.1, in our patched build r10. PET-MAD gives forces in two ways, as the gradient of its energy and by a quicker direct prediction, which needn't agree with it. This cell was quenched with the gradient, and the glasses in the method's own check against measurements with the direct forces. The optical permittivity is from r²SCAN in VASP.", "check_against_measurements": {"summary": "Barriers for holes were compared with 18 photoemission values from three groups, mostly of simple oxides on GaN. A change of insulator within one group's values was 0.63 eV off, against 1.03 eV for predicting no change, but among the metal oxides alone it was hardly better than predicting no change. Barriers for electrons failed the same check (1.6 eV off, no better than no change), and oxynitrides, the interface's own dipole and the other properties are unchecked.", "properties": {"barrier for holes": {"bar": "missed, with an error in a change of 0.63 eV, where 0.5 was allowed and predicting no change gives 1.03", "least_change_taken_as_resolved": "0.65 eV"}}, "failed": {"barrier for electrons": "an error in a change of 1.63 eV, against a bar of 0.50 and 1.60 for predicting no change"}}, "known_limit": "Against 12 measured cases on GaN and SiC, ten of this method's conduction edges were within about 0.8 eV, as often high as low. MgO's was about 3 eV too low, and that of an oxide of Al and Ti 1.5 eV too high. So a change in the barrier for electrons between insulators was no better than predicting none.", "caveats": ["By our own rule, a cell is partly crystallised if its cations' strongest Bragg peak is over half a perfect crystal's. Glassy ones have 0.15 to 0.4 of it, and some lie between.", "The hybrid's gaps of these glasses can miss those of real films by about 2 eV either way. Silica's is 9.9 eV against a measured 8.9 (Afanas'ev and Stesmans, 2000), and MgO's barriers on GaN are 2.3 eV for holes and 0.1 for electrons, against a measured 1.2 and 2.8 (Supardan and colleagues, 2019)."], "quench_ps": 14.1, "partly_crystallised": false, "density_g_cm3": 3.729, "optical_permittivity_zz": 5.18, "gap_ev": {"r2scan": 3.115, "hse06": 4.051, "dielectric_dependent_pbe0": 4.319, "dielectric_dependent_pbe0_with_vibrations": 4.062}, "cations": {"Sc": {"anions_around": 5.717, "median_bond_angstrom": 2.141}}, "largest_force_left_ev_angstrom": 0.051, "structure_from_learned_potential": {"lattice_angstrom": [[11.019, 0.0, 0.0], [0.0, 11.019, 0.0], [0.0, 0.0, 11.019]], "sites_fractional": [["Sc", 0.7306, 0.0325, 0.7598], ["O", 0.303, 0.0307, 0.3171], ["O", 0.256, 0.5432, 0.8315], ["Sc", 0.9651, 0.1873, 0.1093], ["Sc", 0.1778, 0.9895, 0.1829], ["O", 0.8133, 0.5705, 0.345], ["N", 0.3312, 0.037, 0.08], ["Sc", 0.5003, 0.2149, 0.5721], ["O", 0.8704, 0.1582, 0.7002], ["O", 0.9051, 0.2358, 0.9322], ["O", 0.8075, 0.8002, 0.0917], ["O", 0.0166, 0.7782, 0.9232], ["O", 0.6248, 0.1745, 0.7159], ["N", 0.5395, 0.8016, 0.0796], ["Sc", 0.675, 0.9478, 0.0551], ["Sc", 0.2027, 0.1891, 0.3777], ["Sc", 0.9396, 0.2391, 0.368], ["O", 0.5821, 0.0135, 0.894], ["Sc", 0.2021, 0.4206, 0.1857], ["Sc", 0.858, 0.7066, 0.469], ["O", 0.3832, 0.2702, 0.9908], ["Sc", 0.6717, 0.4062, 0.0848], ["Sc", 0.7188, 0.4539, 0.4721], ["Sc", 0.151, 0.497, 0.44], ["Sc", 0.9225, 0.4799, 0.2284], ["O", 0.1809, 0.7186, 0.6971], ["O", 0.2443, 0.8006, 0.4302], ["Sc", 0.1547, 0.713, 0.2706], ["N", 0.6422, 0.3148, 0.9304], ["O", 0.7614, 0.8179, 0.347], ["N", 0.04, 0.9451, 0.6992], ["O", 0.0508, 0.6487, 0.4149], ["Sc", 0.3603, 0.6863, 0.7439], ["Sc", 0.3984, 0.6886, 0.4204], ["N", 0.9489, 0.675, 0.6425], ["Sc", 0.446, 0.9183, 0.2247], ["O", 0.3306, 0.8831, 0.6482], ["N", 0.7972, 0.079, 0.3968], ["N", 0.7929, 0.5473, 0.1077], ["Sc", 0.8012, 0.5701, 0.7057], ["Sc", 0.9513, 0.9042, 0.0327], ["O", 0.69, 0.4237, 0.6761], ["Sc", 0.3539, 0.9722, 0.4837], ["Sc", 0.9835, 0.3036, 0.6253], ["Sc", 0.9938, 0.0944, 0.8274], ["Sc", 0.5165, 0.207, 0.8645], ["O", 0.1371, 0.4219, 0.6116], ["Sc", 0.6701, 0.9407, 0.463], ["N", 0.3177, 0.1669, 0.5303], ["O", 0.536, 0.5377, 0.0352], ["Sc", 0.0355, 0.3566, 0.9046], ["Sc", 0.427, 0.6426, 0.1465], ["Sc", 0.8969, 0.818, 0.7594], ["O", 0.0469, 0.1738, 0.5125], ["Sc", 0.1963, 0.8941, 0.7808], ["O", 0.2755, 0.7846, 0.9142], ["N", 0.2946, 0.5521, 0.3243], ["O", 0.4072, 0.6128, 0.581], ["O", 0.0795, 0.0424, 0.9959], ["O", 0.3015, 0.53, 0.0614], ["N", 0.5434, 0.3757, 0.4782], ["O", 0.3254, 0.292, 0.262], ["N", 0.0828, 0.3725, 0.3268], ["N", 0.8444, 0.2998, 0.209], ["N", 0.0525, 0.1056, 0.2636], ["O", 0.0771, 0.5839, 0.1512], ["N", 0.4224, 0.3223, 0.7289], ["O", 0.032, 0.5444, 0.9099], ["O", 0.1213, 0.2986, 0.057], ["Sc", 0.4733, 0.9604, 0.7262], ["N", 0.7706, 0.9159, 0.6253], ["Sc", 0.0846, 0.5661, 0.7291], ["Sc", 0.403, 0.4525, 0.9177], ["Sc", 0.4346, 0.1837, 0.1545], ["O", 0.8696, 0.3575, 0.4982], ["Sc", 0.4595, 0.4192, 0.3239], ["Sc", 0.2388, 0.154, 0.9554], ["O", 0.3349, 0.0311, 0.8329], ["O", 0.5396, 0.6011, 0.2898], ["O", 0.9189, 0.4186, 0.7561], ["O", 0.5233, 0.0225, 0.5568], ["O", 0.0487, 0.8547, 0.191], ["O", 0.5709, 0.3111, 0.2128], ["O", 0.4884, 0.8564, 0.3927], ["Sc", 0.7131, 0.6811, 0.2189], ["Sc", 0.1732, 0.6399, 0.9792], ["O", 0.4941, 0.8047, 0.8137], ["N", 0.5746, 0.0488, 0.1834], ["Sc", 0.9065, 0.9543, 0.2945], ["N", 0.7688, 0.683, 0.8466], ["Sc", 0.4063, 0.9019, 0.9696], ["O", 0.7152, 0.6183, 0.5502], ["Sc", 0.597, 0.6807, 0.9165], ["Sc", 0.7118, 0.1619, 0.2434], ["Sc", 0.0996, 0.788, 0.5469], ["Sc", 0.5126, 0.4708, 0.649], ["N", 0.1274, 0.2275, 0.8012], ["O", 0.832, 0.0418, 0.1329], ["O", 0.4962, 0.5693, 0.8064], ["O", 0.3041, 0.7853, 0.1818], ["Sc", 0.8847, 0.6472, 0.9864], ["Sc", 0.2538, 0.2748, 0.6687], ["O", 0.975, 0.8823, 0.4509], ["Sc", 0.7612, 0.3026, 0.7944], ["Sc", 0.927, 0.0248, 0.5603], ["O", 0.8474, 0.9684, 0.8859]]}, "structure_after_r2scan": {"lattice_angstrom": [[10.849, 0.146, -0.015], [0.146, 10.89, 0.188], [-0.015, 0.188, 11.283]], "sites_fractional": [["Sc", 0.7267, 0.0298, 0.7605], ["O", 0.3128, 0.0308, 0.3127], ["O", 0.2634, 0.5444, 0.8345], ["Sc", 0.964, 0.1854, 0.1127], ["Sc", 0.1842, 0.9838, 0.1863], ["O", 0.8155, 0.5717, 0.3421], ["N", 0.332, 0.0372, 0.0782], ["Sc", 0.4976, 0.2138, 0.5677], ["O", 0.8633, 0.1609, 0.7045], ["O", 0.8913, 0.238, 0.9366], ["O", 0.808, 0.7977, 0.0893], ["O", 0.0221, 0.7794, 0.9302], ["O", 0.6185, 0.1748, 0.7167], ["N", 0.543, 0.8031, 0.0803], ["Sc", 0.6796, 0.9513, 0.0511], ["Sc", 0.2055, 0.1882, 0.3702], ["Sc", 0.9379, 0.2385, 0.3717], ["O", 0.5756, 0.0151, 0.8951], ["Sc", 0.1985, 0.4205, 0.1801], ["Sc", 0.8674, 0.7034, 0.4644], ["O", 0.3768, 0.2719, 0.9859], ["Sc", 0.6759, 0.4023, 0.0795], ["Sc", 0.7138, 0.4619, 0.4724], ["Sc", 0.1542, 0.4869, 0.4394], ["Sc", 0.9211, 0.4778, 0.2281], ["O", 0.1787, 0.721, 0.7065], ["O", 0.2519, 0.7991, 0.4309], ["Sc", 0.1584, 0.7056, 0.2703], ["N", 0.6242, 0.3255, 0.9219], ["O", 0.7714, 0.821, 0.3456], ["N", 0.0352, 0.9522, 0.7111], ["O", 0.0582, 0.6468, 0.4188], ["Sc", 0.365, 0.689, 0.7436], ["Sc", 0.4054, 0.6838, 0.4184], ["N", 0.9531, 0.6729, 0.6419], ["Sc", 0.4539, 0.9177, 0.2246], ["O", 0.3269, 0.8854, 0.6486], ["N", 0.7968, 0.0813, 0.3998], ["N", 0.7914, 0.5476, 0.1064], ["Sc", 0.7974, 0.5754, 0.7018], ["Sc", 0.9533, 0.9019, 0.0401], ["O", 0.6869, 0.4277, 0.667], ["Sc", 0.36, 0.9663, 0.4793], ["Sc", 0.9754, 0.3044, 0.6266], ["Sc", 0.9838, 0.095, 0.8357], ["Sc", 0.5059, 0.2062, 0.859], ["O", 0.136, 0.4165, 0.6111], ["Sc", 0.6764, 0.9368, 0.468], ["N", 0.317, 0.1611, 0.5238], ["O", 0.5388, 0.5412, 0.0345], ["Sc", 0.0229, 0.3566, 0.9057], ["Sc", 0.4286, 0.6471, 0.1438], ["Sc", 0.9011, 0.8161, 0.7603], ["O", 0.0444, 0.1746, 0.5173], ["Sc", 0.1945, 0.8941, 0.7842], ["O", 0.2829, 0.7846, 0.9176], ["N", 0.2941, 0.5502, 0.3233], ["O", 0.4033, 0.6161, 0.5829], ["O", 0.0756, 0.0445, 0.0038], ["O", 0.3046, 0.5319, 0.064], ["N", 0.5377, 0.38, 0.4756], ["O", 0.3263, 0.2912, 0.2566], ["N", 0.0838, 0.3702, 0.3255], ["N", 0.8429, 0.2992, 0.2088], ["N", 0.056, 0.104, 0.2683], ["O", 0.0755, 0.5836, 0.149], ["N", 0.4121, 0.3127, 0.717], ["O", 0.0328, 0.5442, 0.9054], ["O", 0.115, 0.3006, 0.0575], ["Sc", 0.4664, 0.9649, 0.7236], ["N", 0.7748, 0.9158, 0.6306], ["Sc", 0.0894, 0.5594, 0.7293], ["Sc", 0.412, 0.4548, 0.9261], ["Sc", 0.4342, 0.1851, 0.1475], ["O", 0.8672, 0.3602, 0.4942], ["Sc", 0.4592, 0.4171, 0.3178], ["Sc", 0.2314, 0.1561, 0.9568], ["O", 0.3274, 0.0366, 0.831], ["O", 0.5411, 0.6008, 0.2854], ["O", 0.9129, 0.4205, 0.7549], ["O", 0.5273, 0.0179, 0.5579], ["O", 0.0479, 0.8538, 0.1984], ["O", 0.5715, 0.3109, 0.206], ["O", 0.4974, 0.8536, 0.3936], ["Sc", 0.7145, 0.6853, 0.217], ["Sc", 0.1747, 0.6404, 0.9722], ["O", 0.4982, 0.8081, 0.8119], ["N", 0.5778, 0.0496, 0.1777], ["Sc", 0.9148, 0.9565, 0.3024], ["N", 0.7735, 0.6829, 0.8458], ["Sc", 0.4107, 0.9077, 0.9677], ["O", 0.7188, 0.6284, 0.5439], ["Sc", 0.6008, 0.6797, 0.9143], ["Sc", 0.7109, 0.1602, 0.2444], ["Sc", 0.1097, 0.782, 0.5466], ["Sc", 0.5027, 0.4658, 0.6506], ["N", 0.1167, 0.2292, 0.8054], ["O", 0.8358, 0.0399, 0.1386], ["O", 0.5038, 0.5672, 0.8039], ["O", 0.3063, 0.79, 0.1906], ["Sc", 0.8877, 0.6468, 0.987], ["Sc", 0.2442, 0.257, 0.6663], ["O", 0.9825, 0.8854, 0.4604], ["Sc", 0.7517, 0.3048, 0.7928], ["Sc", 0.9291, 0.0261, 0.5675], ["O", 0.8406, 0.9687, 0.8935]]}, "run_times": ["r²SCAN and HSE06 on the channel's crystal in our DFT code (4 atoms): 11 s on 16 vCPUs (Intel Xeon).", "melt and quench of the insulator on the channel with PET-MAD, 10 runs (291 atoms): 868 to 1,673 s each on 16 vCPUs (AMD EPYC, Intel Xeon).", "r²SCAN relaxation of the stack in our DFT code, 10 runs (381 atoms): 395 to 1,071 s each on 16 vCPUs (AMD EPYC).", "melt, quench and vibrations of the glass with PET-MAD, on its energy's gradient, 6 runs (106 atoms): 2,979 to 3,150 s each on 4 vCPUs (AMD EPYC).", "r²SCAN relaxation of the glass in our DFT code, 6 runs (106 atoms): 64 to 254 s each on 16 vCPUs (AMD EPYC, Intel Xeon).", "levels of the glass in our DFT code, once with HSE06 and twice with dielectric-dependent PBE0, 6 runs (106 atoms): 307 to 524 s each on 16 vCPUs (AMD EPYC, Intel Xeon)."]}